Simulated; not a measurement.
{"formula": "CaSc2Pt2", "space_group": "I4/mmm", "property": "orbital make-up of the electronic states", "method": {"name": "r²SCAN, with Löwdin's projections of the states", "program": "our DFT code", "known_error": "In our tests on 61 crystals, our DFT code and VASP agreed within 0.05 eV on a centre and 1 point on a share nine times in ten, but another choice of orbitals often changes a share by 10 to 60% of itself, and typically moves a centre by 0.1 eV, or by 0.3 for an early metal's d and 0.7 for a metal's p."}, "notes": ["Our DFT code projects the states on free atoms' orbitals, made orthogonal by Löwdin's method, and our own script averages over energy, so counts and shares are approximate.", "A shell's centre is the mean energy of the middle 80% of its filled states, over all its element's atoms, and its marks are the means around their 10% and 90% points. Its count includes its share of the bonds, so a formally empty shell has one too.", "Energies are from the Fermi level, and states are counted down to −12 eV, or −17 for Sc 3d. A shell may have gaps between its marks, so its centre is a mean and needn't be a level. Weight in a distant band can pull a mark far out, and the centre too.", "Densities of states are of both spins, and are converged to about 5%, except beside narrow peaks and in dips. Those at the Fermi level are averaged over about 0.1 eV, so beside a steep edge they take in its tail.", "The rest of the states lies in shells that aren't named, such as most elements' outer s, or in no orbital, as between the atoms. Most metals' empty p shells aren't projected on, so their neighbours' counts and shares take in part of that weight.", "The empty d shell of Ca is projected on for the shares, and not for the counts.", "The d shells of Ca and Sc are wide enough to take in part of the neighbours' states, so their weight in the filled states and at the Fermi level can be too high.", "These states are calculated without spin–orbit coupling, which would split Pt 5d."], "structure": {"cell": {"a": 4.412, "c": 11.51}, "sites": [["Ca", "2a", 0, 0, 0], ["Sc", "4d", 0, 0.5, 0.25], ["Pt", "4e", 0, 0, 0.3849]], "relaxed_in": "r²SCAN", "starting_structure": "a calculated one from the Open Quantum Materials Database"}, "values": {"filled_shells": {"Sc 3d": {"electrons_per_atom": 1.9, "centre_eV": -2.4, "lower_mark_eV": -4.4, "upper_mark_eV": -0.3}, "Pt 5d": {"electrons_per_atom": 9.1, "centre_eV": -3.81, "lower_mark_eV": -4.6, "upper_mark_eV": -2.9}}, "states_at_the_fermi_level_per_eV_per_atom": 0.68, "mean_states_per_eV_per_atom_in_ranges_from_the_fermi_level": {"−1.5 to 0 eV": 0.42, "−0.3 to 0 eV": 0.45, "0 to 0.3 eV": 0.86, "0 to 1.5 eV": 0.94}, "shares_at_the_fermi_level_percent": {"Sc 3d": 50, "Ca 3d": 10, "Pt 5d": 6, "the rest": 34}, "states_at_the_fermi_level_per_eV_per_atom_of_its_element": {"Ca 3d": 0.35, "Sc 3d": 0.85, "Pt 5d": 0.1}}, "ground_state": {"method": "r²SCAN", "program": "our DFT code", "energy_above_hull_meV_per_atom": 14, "magnetic_order": "none"}, "notes_on_the_results": {"notes": ["Within 1.5 eV of the Fermi level the density of states, per eV and atom and averaged over about 0.1 eV, is highest (1.65) at the upper end of that range. Within 1.5 eV of the Fermi level it is lowest (0.33) at −0.90 eV."]}, "run_times": {"this_property": ["Our DFT code, r²SCAN single point with density of states, 2 runs (5 atoms, 9×9×9 k-mesh, 16×16×16 k-mesh for the density of states): 32 to 47 s each on 4 vCPUs (AMD EPYC).", "Of these, the runs added for the analysis of the shells (methods run: r²SCAN) used 2.1 vCPU-minutes.", "Of these, the runs added for the analysis of the Fermi level (methods run: r²SCAN) used 3.1 vCPU-minutes.", "A calculation may also rest on runs that weren't added for it."]}}